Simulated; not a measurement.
{"formula": "Rb4Y3UTe8", "space_group": "R-3m", "property": "electric field gradients and quadrupole couplings", "method": {"name": "r²SCAN+rVV10", "program": "dft", "known_error": "In our tests on 74 crystals, none a known magnet or with a U, 83 quadrupole couplings lay typically 10% from the measured ones, but small ones can be far off, and in four salts with nearly degenerate d orbitals Fe's Mössbauer splittings were mostly 1.6 to 3 times too large."}, "notes": ["The gradients are for atoms at rest. Vzz is the tensor's principal value of largest size. A coupling is the size of eQVzz/h, for the isotope's tabulated quadrupole moment Q (Stone, IAEA, INDC(NDS)-0833, 2021). A site's number counts its element's sites in the structure's order.", "Spin–orbit coupling is left out, which can move the gradients at and beside U and Te. In our tests it moved some heavy elements' by next to nothing, and Bi's in Bi₂Se₃ by over half.", "The gradients are those of the magnetic state, whose order, uneven filling of the orbitals or slight distortion can give a site a gradient or an asymmetry that the structure's symmetry forbids. Where it makes a site's atoms differ, the largest is given. An NQR line leaves out the hyperfine field of that order, which would split it.", "The remaining notes are on the crystal's structure and ground state.", "A partly filled 5f shell has several states in r²SCAN, and a calculation can end in one that is up to 0.1 eV per atom above the lowest, with another gap and another ranking of the magnetic orders.", "The ground state's moments on uranium are the spins alone, without the orbital moments that spin–orbit coupling brings. The real moments on uranium, and their order, may be quite different, or they may vanish.", "The ground state's two gaps alone don't show whether spin–orbit coupling has inverted the bands.", "With spin–orbit coupling a gap in r²SCAN+rVV10 is usually too narrow, unless the bands are inverted, so it needn't be nearer the real one than the gap without.", "r²SCAN+rVV10 can choose the wrong magnetic order, or give one to a crystal that really has none."], "caution": "Some of these results are doubtful; see the notes after them.", "structure": {"cell": {"a": 9.048, "c": 25.314}, "sites": [["Rb", "3a", 0, 0, 0], ["Rb", "9e", 0.5, 0, 0], ["Y", "9d", 0.5, 0, 0.5], ["U", "3b", 0, 0, 0.5], ["Te", "6c", 0, 0, 0.2338], ["Te", "18h", 0.1634, 0.8366, 0.0986]], "relaxed_in": "r²SCAN+rVV10", "starting_structure": "a calculated one from the Alexandria database"}, "values": {"sites": {"Rb1": {"Vzz_1e21_V_per_m2": -3.55, "asymmetry": 0.0, "Vzz_axis": "along c", "isotope": "87Rb", "quadrupole_coupling_size_MHz": 11.5, "highest_NQR_line_MHz": 5.73}, "Rb2": {"Vzz_1e21_V_per_m2": -3.22, "asymmetry": 0.06, "Vzz_axis": "along c", "isotope": "87Rb", "quadrupole_coupling_size_MHz": 10.4, "highest_NQR_line_MHz": 5.2}, "Y": {"Vzz_1e21_V_per_m2": -0.41, "asymmetry": 0.97}, "U": {"Vzz_1e21_V_per_m2": null}, "Te1": {"Vzz_1e21_V_per_m2": -1.32, "asymmetry": 0.0}, "Te2": {"Vzz_1e21_V_per_m2": -4.48, "asymmetry": 0.25}}}, "ground_state": {"method": "r²SCAN+rVV10", "program": "dft", "energy_above_hull_meV_per_atom": 2, "magnetic_order": "ferromagnetic", "kind_of_order_is_decided_in_this_method": false}, "notes_on_the_results": {"notes": ["In 10²¹ V/m², Vzz comes out as +1.66 (asymmetry 0.00) at U. That isn't given as a value, since the f shell may be partly filled, and this calculation can't be relied on for which of its orbitals are filled.", "Where the asymmetry is near 1, Vzz's sign and axis say little.", "The remaining notes are on the crystal's structure and ground state.", "The magnetic order is undecided, since the lowest states are too close to rank with confidence. The spins lie 9.0 Å or more apart and hardly couple, so they would be paramagnetic at all but the lowest temperatures.", "In r²SCAN+rVV10, a gap as narrow as this crystal's is often half the real one, or less."]}, "run_times": {"this_property": ["r²SCAN+rVV10 single point with electric field gradients (16 atoms, 4×4×4 k-mesh, spin-polarised): 30 s on 16 vCPUs (AMD EPYC)."]}}